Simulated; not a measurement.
{"formula": "Zr2TiN", "space_group": "Immm", "property": "optical response and colour of a metal", "method": {"name": "r²SCAN", "program": "dft", "known_error": "In our tests on 21 metals, its reflectance near 633 nm missed the measured one by 4 percentage points in the median, but by 19 to 28 in copper, TiN and AuAl₂, and in an earlier test by 38 in VN."}, "notes": ["The spectrum is that of independent particles, without local fields or spin–orbit coupling. The free electrons' damping isn't calculated, but taken as 0.1 eV. The transitions between bands are smeared by 0.1 eV, and their lifetimes, which would smooth peaks and dips, are left out.", "A reflectance is a flat surface's at normal incidence, and the colour is that of its mirror reflection in daylight. They and ε are means over polarisations. The film is free-standing and has that mean ε, and the sunlight is AM1.5G. The sphere is far smaller than the wavelength, and a value for a range is a mean over photon energy.", "The lowest plasmon is taken as the first energy at which ε₁ rises through zero with an ε₂ under 2, or under 5 if that zero is sharp. The strongest peak of energy loss can lie far higher. Over 8 eV ε₁ often grazes zero, so the plasmon can be many eV wide, and another zero could have counted. Its energy hasn't been tested against measurement."], "structure": {"cell": {"a": 3.326, "b": 4.084, "c": 9.965}, "sites": [["Zr", "4i", 0, 0, 0.3471], ["Ti", "2a", 0, 0, 0], ["N", "2d", 0.5, 0, 0.5]], "relaxed_in": "r²SCAN", "starting_structure": "a calculated one from the Alexandria database"}, "values": {"unscreened_plasma_energy_of_free_electrons_eV": 3.52, "least_unscreened_plasma_energy_over_polarisations_eV": 2.72, "polarisation_of_plasmon_and_onset": "along a", "lowest_plasmon_eV": 16.62, "interband_onset_eV": null, "reflectance_percent": {"450 nm": 48, "550 nm": 53, "633 nm": 53, "650 nm": 54}, "permittivity_at_633_nm": {"ε1": 0.72, "ε2": 22}, "interband_ε2": {"0.5 eV": 21, "0.75 eV": 25, "1 eV": 27, "1.25 eV": 31, "1.5 eV": 24, "2 eV": 21, "3 eV": 14, "5 eV": 7.7}, "colour_CIELAB": {"L*": 77, "a*": 0, "b*": 4, "C*": 4}, "sunlight_absorbed_by_an_opaque_piece_percent": 46, "daylight_through_a_10_nm_film_percent": 25, "width_of_hyperbolic_range_eV": 0.08, "absorption_of_a_small_sphere_in_water_um2_per_um3": {"400 to 700 nm": 15, "700 to 1350 nm": 5.2}, "mean_interband_ε2_from_800_to_2500_nm": 26}, "ground_state": {"method": "r²SCAN", "program": "dft", "energy_above_hull_meV_per_atom": 31, "magnetic_order": "none"}, "notes_on_the_results": {"notes": ["The DFT code found the electrons' ground state again for the spectrum, with its own PAW datasets, at the structure that an earlier build had relaxed. The spectrum's ε₁ includes, at each photon energy, the part from the empty bands above those that are summed, and from the atoms' cores where their datasets allow that.", "The free electrons' plasma energy is 3.52 eV (4.6 along a, 2.7 along b and 3.0 along c). The plasmon is given for light polarised along a, where the crystal conducts best. That polarisation's ε₁ first rises through zero at 1.36 eV, but with an ε₂ of 15 that is too damped to count as a plasmon. The lowest zero that is sharp, or has little loss, is the plasmon at 16.62 eV.", "Up to 8 eV, the mean ε₂ of the transitions between bands has a local peak of 32 at 1.2 eV. For light polarised along a, the ε₂ of the transitions between bands is already over 1 at 0.3 eV, the lowest energy that is looked at, so no onset is given. A clear window, in which it stays under 1 just above the plasmon, is looked for only where the plasmon lies under 5 eV.", "At 633 nm, by axis, ε is 3.8 + 13i along a, 2.9 + 28i along b and −4.5 + 23i along c. Depending on the polarisation, it reflects 43% along a, 58% along b and 60% along c, a contrast of 17 points.", "The absorption of a small sphere of it in water has no strong, clear peak between 0.5 and 5 eV, but rises to 51 μm² per μm³ by 5 eV. The sphere's plasmon needs ε₁ near −3.5 and a small ε₂.", "From 0.55 eV to 0.63 eV the crystal is hyperbolic: ε₁ is negative for one polarisation and positive for another, and in both larger in size than ε₂. The loss matters least at 0.58 eV, where ε is −39 + 31i along a, 19 + 15i along b and 11 + 38i along c. Its lower end is set by the positive ε₁, and just beyond it ε is 14 + 14i along b. Its upper end is set by the negative ε₁, and just beyond it ε is −29 + 30i along a.", "ε₁ only grazes zero at the plasmon of 16.62 eV, so a small change in ε₁ would remove that crossing. At energies just above the plasmon it stays under 0.01, and it turns negative again at 16.66 eV. Its widest positive stretch after that is from 17.48 eV to the spectrum's end, at 24.00 eV."]}, "run_times": {"this_property": ["r²SCAN single point with independent-particle optics (4 atoms, 972 k-points, 36 empty bands, k·p interpolation between 486 of the k-points): 24 s on 16 vCPUs (Intel Xeon)."]}}